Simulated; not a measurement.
{"formula": "La2MgFe2", "space_group": "Cmmm", "property": "magnetic moments under pressure", "method": {"name": "r²SCAN, from cells of slightly less and more volume with the shape and atoms relaxed, at 0 K", "program": "dft", "known_error": "In our tests of r²SCAN on three strongly magnetic metals, the net moment's fall with pressure was within 12% of the measured one in two of them, but three times too small in YFe₂, and in 29 crystals whose d ln m/d ln V was 1 or more, another meta-GGA found no magnetic order in half, and typically differed by a factor of two in the rest."}, "notes": ["The remaining notes are on the crystal's structure and ground state.", "r²SCAN puts the magnetic metals Cr, Fe and Co too low in energy beside many of their compounds, so one that has been made can seem unstable, most of all where that element is among its competing phases.", "r²SCAN can give a metal moments that are too large, or that the real one lacks, and can choose the wrong order."], "structure": {"cell": {"a": 4.322, "b": 14.866, "c": 3.93}, "sites": [["La", "4i", 0, 0.1372, 0], ["Mg", "2c", 0.5, 0, 0.5], ["Fe", "4j", 0, 0.292, 0.5]], "relaxed_in": "r²SCAN", "starting_structure": "a guess, made by putting other elements into a known structure and scaling its cell"}, "values": {"log_moment_slope_with_log_volume": 0.55, "hydrostatic_bulk_modulus_GPa": 40.3}, "ground_state": {"method": "r²SCAN", "program": "dft", "energy_above_hull_meV_per_atom": 194, "magnetic_order": "ferromagnetic"}, "notes_on_the_results": {"notes": ["With 2% less and more volume (steps of 0.02 in ln V), and the shape and atoms relaxed, in the same magnetic order, the pressure changes by +0.84 and −0.77 GPa, which is a bulk modulus of 40.3 GPa. Each 1% of volume changes a by 0.16%, b by 0.39% and c by 0.45%.", "The integral of the spin density's size, which is 1.58 μB per atom, changes by −1.12% when squeezed and by +1.09% when stretched, so d ln m/d ln V is 0.55. The net moment changes by +0.004 and −0.001 μB per formula unit."]}, "run_times": {"this_property": ["r²SCAN relaxation in a fixed cell, 8 runs (5 atoms, 672 k-points, spin-polarised): from 13 s (1 step) to 42 s (3 steps) on 16 vCPUs, summing to 2.6 min."]}}